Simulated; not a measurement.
{"formula": "Na3Pm2AcS6", "space_group": "C2/m", "property": "band gap", "method": {"name": "HSE06, without phonons or spin–orbit coupling, but for the values that name the coupling", "program": "our DFT code", "known_error": "In our tests on six semiconductors with 4f electrons in the core, HSE06's gap was narrower than the measured one, mostly an edge of absorption, by 0.35 eV on average and by up to 0.6."}, "notes": ["HSE06's band edges were sought on its k-mesh, at points where the ground state's bands lie at or near their edges, and where its own levels pointed to a narrower gap. So a place that symmetry doesn't fix is usually taken from those bands, and is only rough.", "Real 4f levels can lie within the gap, and absorb light below it.", "Coordinates of k are in the reciprocal axes of the conventional cell.", "The remaining notes are on the crystal's structure and ground state.", "Pm is calculated as trivalent, with its 4f electrons held in the core, so their moment and levels are left out. Its PAW file is pslibrary's, regenerated with an added f projector that was set by agreement with VASP.", "The ground state's values with spin–orbit coupling are our DFT code's without it, plus the changes that VASP finds in r²SCAN, since our DFT code can't add it with our PAW files that hold 4f electrons in the core."], "values": {"band_gap_eV": 3.22, "gap_type": "indirect", "valence_top_at": "near k = (0.17, 0.17, −0.04)", "conduction_bottom_at": "zone-boundary point k = (0, 1, 0)", "least_direct_gap_eV": 3.49, "least_direct_gap_at": "zone-boundary point k = (0.5, 0.5, −0.5)", "band_gap_with_spin_orbit_eV": 3.2, "least_direct_gap_with_spin_orbit_eV": 3.45}, "structure": {"cell": {"a": 7.218, "b": 12.507, "c": 7.014, "beta": 110.1}, "sites": [["Na", "2a", 0, 0, 0], ["Na", "4g", 0, 0.3326, 0], ["Pm", "4h", 0, 0.1668, 0.5], ["Ac", "2d", 0, 0.5, 0.5], ["S", "4i", 0.2336, 0, 0.7406], ["S", "8j", 0.2473, 0.1733, 0.262]], "relaxed_in": "r²SCAN+rVV10", "starting_structure": "a calculated one from the Alexandria database"}, "ground_state": {"method": "r²SCAN+rVV10", "program": "our DFT code", "energy_above_hull_meV_per_atom": 10, "band_gap_eV": 2.67, "band_gap_with_spin_orbit_eV": 2.65, "magnetic_order_without_4f_moments": "none"}, "notes_on_the_results": {"notes": ["The gap with spin–orbit coupling is HSE06's, less the 0.02 eV that the coupling takes from the gap in VASP's r²SCAN on this structure. That is only an estimate. The least direct gap with it is estimated in the same way. The coupling can't be added in our DFT code, since our PAW files with 4f electrons in the core are only scalar-relativistic."]}, "run_times": {"this_property": ["Our DFT code, HSE06 single point with band energies (12 atoms, 36 k-points, bands at 4 k-points): 3.0 min on 16 vCPUs (Intel Xeon)."]}}